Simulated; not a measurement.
{"formula": "Sm10Au3As8O10", "space_group": "I4/m", "property": "Bader charges", "method": {"name": "r²SCAN, with Bader's analysis of the density", "program": "our DFT code", "known_error": "In our tests on ten compounds of lanthanides with 4f in the core, our DFT code's charge on the lanthanide was 0.03 to 0.08 e higher than VASP's, and no other element's differed by more."}, "notes": ["Sites are numbered by element in the order of the structure's list, and are given only where an element's atoms differ by 0.05 e or more.", "A Bader charge is not an oxidation state: in a salt it's usually smaller, and in an alloy it also counts how the atoms share the space.", "Our own script averages the atoms' charges, and gives any maximum of the density on a bond between two like atoms of a non-metal or metalloid to those atoms.", "Electrons between the atoms, as in an electride, count as an atom's unless the density has a maximum there.", "The values leave out spin–orbit coupling.", "The remaining notes are on the crystal's structure and ground state.", "Sm is calculated as trivalent, with its 4f electrons held in the core, so their moment and levels are left out. Its PAW file is pslibrary's, regenerated with an added f projector that was set by agreement with VASP.", "The ground state's values with spin–orbit coupling are our DFT code's without it, plus the changes that VASP finds in r²SCAN, since our DFT code can't add it with our PAW files that hold 4f electrons in the core."], "structure": {"cell": {"a": 9.126, "c": 14.411}, "sites": [["Sm", "4e", 0, 0, 0.3369], ["Sm", "16i", 0.0994, 0.2948, 0.1759], ["Au", "2a", 0, 0, 0], ["Au", "4c", 0, 0.5, 0], ["As", "8h", 0.1285, 0.7516, 0], ["As", "8h", 0.2666, 0.4059, 0], ["O", "4d", 0, 0.5, 0.25], ["O", "16i", 0.1005, 0.8027, 0.2543]], "relaxed_in": "r²SCAN", "starting_structure": "a calculated one from the Materials Project"}, "values": {"mean_charges_e": {"Sm": 2.06, "Au": -0.53, "As": -0.62, "O": -1.4}, "charges_of_unlike_sites_e": {"As1": -0.56, "As2": -0.68}, "mean_basin_volumes_Å3": {"Sm": 16.9, "Au": 25.2, "As": 25.9, "O": 14.8}}, "ground_state": {"method": "r²SCAN", "program": "our DFT code", "energy_above_hull_meV_per_atom": 0, "magnetic_order_without_4f_moments": "none"}, "run_times": {"this_property": ["Our DFT code, r²SCAN single point with Bader charges (31 atoms, 144 k-points): 36 s on 16 vCPUs (AMD EPYC)."]}}